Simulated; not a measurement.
{"formula": "U2RuPt3Si4", "space_group": "P-4m2", "property": "Mössbauer parameters", "of": {"nucleus": "99Ru"}, "method": {"name": "r²SCAN", "program": "dft", "known_error": "In our tests its isomer shifts missed 11 measured ones by 0.06 mm/s on average, of a range of 1.9."}, "notes": ["The parameters are for atoms at rest. Velocities are for the γ ray of 89.4 keV. The coupling is eQVzz, for the excited level's tabulated quadrupole moment Q of +231 mb (Stone, IAEA, INDC(NDS)-0833, 2021).", "The hyperfine field rests on the calculated magnetic order, leaves out its orbital and dipolar parts, which can be as large, and isn't given as a value. In our tests on two oxides, with parallel spins, it was 0.9 and 2.9 times the measured one.", "The isomer shift is against Ru metal, from the density at the nucleus by a straight line that is fitted to the measured shifts of 11 sites. Four of those are complex ions, which we calculated in salts of our own choice. We haven't compared this nucleus's calculated couplings with measured ones.", "Spin–orbit coupling is left out, which can move the gradients at and beside U and Pt. In our tests it moved some heavy elements' by next to nothing, and Bi's in Bi₂Se₃ by over half.", "The gradients are those of the magnetic state, whose order, uneven filling of the orbitals or slight distortion can give a site a gradient or an asymmetry that the structure's symmetry forbids.", "The remaining notes are on the crystal's structure and ground state.", "A partly filled 5f shell has several states in r²SCAN, and a calculation can end in one that is up to 0.1 eV per atom above the lowest, with another gap and another ranking of the magnetic orders. In our tests, r²SCAN's volumes for metals with moments on uranium ran from 4% too small to 7% too large.", "DFT can miss strong correlation in the 5f bands of uranium, so the real states at the Fermi level may be quite different.", "r²SCAN can give a metal moments that are too large, or that the real one lacks, and can choose the wrong order."], "caution": "The crystal's structure or ground state is in some doubt; see the notes after the results.", "structure": {"cell": {"a": 4.181, "c": 9.815}, "sites": [["U", "2g", 0, 0.5, 0.2508], ["Ru", "1a", 0, 0, 0], ["Pt", "1b", 0.5, 0.5, 0], ["Pt", "2g", 0, 0.5, 0.6227], ["Si", "1c", 0.5, 0.5, 0.5], ["Si", "1d", 0, 0, 0.5], ["Si", "2g", 0, 0.5, 0.8676]], "relaxed_in": "r²SCAN", "starting_structure": "a calculated one from the Alexandria database"}, "values": {"sites": {"Ru": {"isomer_shift_mm_per_s": -0.38, "quadrupole_coupling_mm_per_s": -0.84, "Vzz_1e21_V_per_m2": -10.9, "asymmetry": 0.0, "Vzz_axis": "along c", "contact_hyperfine_field_T": null}}}, "ground_state": {"method": "r²SCAN", "program": "dft", "energy_above_hull_meV_per_atom": 0, "magnetic_order": "antiferromagnetic"}, "notes_on_the_results": {"notes": ["At Ru the calculation gives a contact hyperfine field of zero.", "By Löwdin's projections, Ru's d orbitals hold 7.44 electrons, and dxy + dx²−y² − (dxz + dyz)/2 − dz² is −0.19, with z along the axis of Vzz. These counts move charge from anions to cations, so they compare only between sites with like neighbours, and to about 0.03 electron. A positive imbalance makes Vzz more positive, but uneven p orbitals, which aren't counted, often outweigh it.", "The remaining notes are on the crystal's structure and ground state.", "The ground state's moments on uranium are the spins alone, without the orbital moments that spin–orbit coupling brings. The real moments on uranium, and their order, may be quite different, and in many such metals they vanish."]}, "run_times": {"this_property": ["r²SCAN single point with electric field gradients, 2 runs (20 atoms, spin-polarised): 2.4 min (294 k-points) and 9.2 min (576 k-points) on 16 vCPUs.", "r²SCAN single point (20 atoms, 294 k-points, spin-polarised): 4.5 min on 16 vCPUs (Intel Xeon).", "Together these used 4.3 vCPU-hours."]}}